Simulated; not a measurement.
{"formula": "Zn2GaO2N", "space_group": "Cmc2_1", "property": "surface energy and band edges", "of": {"face": "(1 1 0)", "terminations": ["ZnGaON, with ZnGaON at 1.56 Å beneath it as cut", "ZnO, with ZnO at 0.11 Å beneath it as cut"]}, "method": {"name": "r²SCAN on a slab, with HSE06 for the band edges that are marked so", "program": "dft", "known_error": "In our tests on ten faces, ionisation energies were on average 0.4 eV off in HSE06 and 0.8 in r²SCAN, and up to 1.1 and 1.7 too low (MgO), and seven faces' affinities 0.3 and 0.4 eV off on average, and up to 0.9 and 1.2; the surface energy is untested."}, "notes": ["The band edges are the crystal's own, and leave out the face's states in the gap, which either side may hold.", "The cut breaks 6.9 Zn–O (2.01 Å), 3.4 Ga–O (1.91 Å) and 3.4 Zn–N (1.95 Å) bonds per nm², for the two new faces together.", "The slab's two sides differ, so its energy and stress are their means, and any pair of numbers is in the order of the terminations.", "The slab is bare and stoichiometric. A learned potential (PET-OMat) chose its cut and starting positions, from which r²SCAN relaxed it, with its middle held. A reconstruction may have been missed.", "The remaining notes are on the crystal's structure and ground state.", "The gap of an oxide of Zn, Cd, In or tetravalent Sn in r²SCAN is often half the real one."], "structure": {"cell": {"a": 9.607, "b": 5.59, "c": 5.229}, "sites": [["Zn", "8b", 0.1613, 0.1707, 0], ["Ga", "4a", 0, 0.3443, 0.4941], ["O", "8b", 0.1602, 0.1729, 0.6118], ["N", "4a", 0, 0.3433, 0.1331]], "relaxed_in": "r²SCAN", "starting_structure": "a calculated one from the Alexandria database", "slab": {"atoms": 60, "thickness_A": 24.2, "surface_cell": {"a": 5.23, "b": 5.56, "gamma": 90.0}}}, "values": {"mean_surface_energy_J_per_m2": 1.29, "ionisation_energy_eV": [6.21, 5.98], "electron_affinity_eV": [4.64, 4.41], "ionisation_energy_hse06_eV": [6.84, 6.6], "electron_affinity_hse06_eV": [4.2, 3.96], "filled_surface_states_above_valence_top_eV": 0.13, "mean_tensile_surface_stress_averaged_over_directions_N_per_m": -0.8, "outer_atoms_move_out_from_slab_middle_A": [{"Zn": -0.18, "O": -0.05, "N": 0.05, "Ga": -0.25}, {"Zn": -0.26, "O": 0.01}]}, "ground_state": {"method": "r²SCAN", "program": "dft", "energy_above_hull_meV_per_atom": 18, "magnetic_order": "none"}, "run_times": {"this_property": ["The learned potential PET-OMat, first guess at the structure, which DFT may not use (12 atoms): 11 s on 4 vCPUs (AMD EPYC).", "The learned potential PET-OMat, screening and relaxations of candidate slabs, 3 runs (at most 128 atoms): from 72 s (1 face) to 5.6 min (12 faces) on 16 vCPUs (AMD EPYC), summing to 8.2 min.", "r²SCAN relaxation in a fixed cell, 6 runs (cell with vacuum): from 21 s (36 atoms, 12 k-points, 4 steps) to 47 s (72 atoms, 8 k-points, 5 steps) on 16 vCPUs (AMD EPYC), summing to 3.1 min.", "r²SCAN single point, 8 runs: from 12 s (12 atoms, 80 k-points) to 64 s (48 atoms, 12 k-points, cell with vacuum) on 4 vCPUs (AMD EPYC), summing to 4.4 min.", "r²SCAN single point, 5 runs (cell with vacuum): from 18 s (36 atoms, 16 k-points) to 37 s (72 atoms, 12 k-points) on 16 vCPUs (AMD EPYC), summing to 2.5 min.", "r²SCAN single point with band energies, 3 runs (cell with vacuum): from 60 s (60 atoms, 16 k-points, bands at 28 k-points) to 87 s (60 atoms, 16 k-points, bands at 38 k-points) on 16 vCPUs (AMD EPYC), summing to 3.6 min.", "r²SCAN single point with band energies, 2 runs (12 atoms, bands at 1 k-point): 7 s (60 k-points) and 9 s (64 k-points) on 4 vCPUs (AMD EPYC).", "HSE06 single point (12 atoms, 64 k-points): 17 s on 16 vCPUs (Intel Xeon).", "HSE06 single point, 3 runs (cell with vacuum): from 3.1 min (36 atoms, 9 k-points) to 9.9 min (48 atoms, 6 k-points) on 16 vCPUs (AMD EPYC), summing to 20 min.", "Together these used 10 vCPU-hours.", "These runs were for 3 cuts of its faces together."]}}